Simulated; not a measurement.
{"property": "hyperfine couplings of a paramagnetic defect, as ESR and ENDOR would see them", "host": "SiGe, ordered as zinc blende (the real alloy is random)", "formula": "SiGe", "defect": "Sn on a site of Ge next to a vacancy of Si", "symbol": "Sn_Ge–v_Si", "charge": -1, "spin_S": "1/2", "method": "Every coupling is calculated by DFT, and not measured, in the plane-wave PAW program VASP 6.6.1 (a patched build), with the tensors as in Szász, Hornos, Marsman and Gali (Phys. Rev. B 88, 075202). Each is under its method's name: the screened hybrid HSE06; DD-PBE0, an unscreened hybrid with a share of 1/ε∞ = 0.081 of exact exchange (with ε∞ from HSE06 in our DFT code); the meta-GGA r²SCAN; or the GGA PBEsol. With less exact exchange a trapped carrier tends to spread further. The cell has 216 sites, on r²SCAN's lattice from our DFT code, with the Γ point alone, a cutoff of 400 eV and the PAW files Ge_GW, Si_GW and Sn_d_GW. The starting structure and the spin came from an earlier search over sites, shapes and spins, in r²SCAN and HSE06 in our DFT code. HSE06 relaxed it at that spin, aiming at forces under 0.05 eV/Å. Each method was then made self-consistent at that one structure and spin, from HSE06's orbitals. To show the one k-point's error, which is probably smaller in the hybrids, PBEsol was also run on a 2×2×2 Monkhorst–Pack mesh. It leaves out the frozen core's polarisation at Ge, Si and Sn. No quadrupole coupling is given for Ge, as the field gradient there depends too much on the PAW file or on spin–orbit coupling. The calculation is scalar-relativistic, with no spin–orbit coupling, and so has no g shift and no orbital term. It has no vibrations either. Nuclear spins, moments and abundances are from EasySpin's table, after Stone (IAEA INDC(NDS)-0658 and 0650).", "lab_check": "For nuclei other than transition-metal guests' own, the method passed its check against 73 measured couplings of 45 centres: HSE06's median error in a coupling's size was 7%, with 65 within 30%. DD-PBE0's was 7%, r²SCAN's 10% and PBEsol's 19%. HSE06's median error in 16 measured quadrupole couplings' sizes was 8%, and 58 of 71 centres had the point group of their source's model. Signs weren't checked, and many of the measured values were read from abstracts or from others' tables. Another 8 measured centres have no finished calculation.", "known_error": "In tests in HSE06 on a few centres, the largest coupling of the atom with the most spin changed by up to 7% in a cell twice as large (5 centres, in SiC, AlN, Si₃N₄ and HfO₂), by up to 3% with a higher cutoff and finer grids (9 centres), and by under 1% when relaxed further (10). In the first two of those tests, weaker couplings changed by up to 11% and 6%. All of those were at the Γ point. For five more centres in smaller cells of InGaZnO₄, In₂O₃ and ZnO, three of them at a mean-value point, the higher cutoff and finer grids changed none by over 4%. In narrower gaps the spin reaches further, and the errors are larger: for Se⁺ in Si, in PBEsol, 512 sites on a mesh changed the nearest Si's coupling by about 20%, and a weaker one by over a factor of two. Each PAW file was tested on a few small radicals or free ions, against all-electron X2C in PySCF in the same functional, with the coupling's operator by our own code. Each isotope below has VASP's error in a for the worst test with s-like spin, and for the worst with pure p or d spin, whose a comes from polarisation alone, where there was such a test. Those errors are percentages of the all-electron HSE06 value, and a positive one lies on the side away from zero. With p or d spin, much of r²SCAN's and PBEsol's difference from HSE06 in a is this error in the core's treatment, so b and the atoms' spins compare the functionals more fairly. The field gradients weren't tested in that way. Quadrupole couplings of B, Zn, Ga, Ge and In may be somewhat off. Searching 61 defects again, with three times the random moves, found a lower state at 7 of their 183 stable charges (4%).", "definitions": "Couplings are for H = S·A·I, with the state's whole spin S, and include the sign of the isotope's magnetic moment. The isotropic part a is the contact term. The axial part b is half of the dipolar principal value of largest size, so an axial tensor has a + 2b along its axis and a − b across it. At g = 2, 28.0 MHz splits a line by 1 mT. Vzz is the electric field gradient's principal value of largest size, and η is |Vxx − Vyy|/|Vzz|. In the methods other than HSE06, b and Vzz are from the principal values whose axes lie nearest to HSE06's. An atom's spin is the net spin, in electrons, of all the space that is nearer to it than to any other atom, so a vacancy's is shared among its neighbours. The parts by angular momentum are those within its PAW sphere, which misses much of a diffuse orbital and can take in some of a neighbour's. Places are in Å from the defect's middle. They and the axes are in the Cartesian frame of the primitive cell below. A small v is a vacancy.", "notes": ["In PBEsol the largest coupling of the atom with the most spin differs between the one k-point and the mesh by 23% of the larger, so the other methods' values may be rough too."], "structure_in_HSE06": {"in_words": "One Sn lies 0.95 Å from a 4-fold site of Ge, with 3 Si at 2.73 Å and 3 Ge at 2.94 to 3.02 Å. A 4-fold site of Si is empty, 1.45 Å from the Sn.", "atoms_as_element_x_y_z_spin": ["Sn -0.42 0.42 0.42 -0.01", "Ge 1.63 -1.63 0.98 -0.03", "Ge 1.65 1.01 -1.70 0.19", "Ge -1.01 -1.65 -1.70 0.19", "Si -2.24 2.24 -0.48 -0.03", "Si 0.50 2.24 2.25 0.09", "Si -2.24 -0.50 2.25 0.09"]}, "spin_on_all_atoms_by_element": {"HSE06": {"Ge": 0.58, "Si": 0.42, "Sn": -0.01}, "DD-PBE0": {"Ge": 0.55, "Si": 0.45, "Sn": 0.01}, "r²SCAN": {"Ge": 0.57, "Si": 0.44, "Sn": -0.01}, "PBEsol": {"Ge": 0.52, "Si": 0.46, "Sn": 0.01}, "PBEsol on the mesh": {"Ge": 0.53, "Si": 0.46, "Sn": 0.01}}, "isotopes": {"¹¹⁹Sn": {"I": "1/2", "γ/2π_MHz/T": -15.966, "natural_abundance_percent": 8.59, "tests_on_radicals": {"with s-like spin": {"all_electron_a_in_HSE06_MHz": -4108, "VASP's_error_percent": {"HSE06": -2, "r²SCAN": -3, "PBEsol": 4}}, "with pure p spin": {"all_electron_a_in_HSE06_MHz": -1134, "VASP's_error_percent": {"HSE06": -9, "r²SCAN": -22, "PBEsol": 8}}, "VASP's_error_in_b_in_HSE06_percent": 0}}, "⁷³Ge": {"I": "9/2", "γ/2π_MHz/T": -1.49, "Q_barn": -0.19, "natural_abundance_percent": 7.73, "tests_on_radicals": {"with s-like spin": {"all_electron_a_in_HSE06_MHz": -209, "VASP's_error_percent": {"HSE06": 1, "r²SCAN": -2, "PBEsol": 1}}, "with pure p spin": {"all_electron_a_in_HSE06_MHz": -60.2, "VASP's_error_percent": {"HSE06": -3, "r²SCAN": -14, "PBEsol": 0}}, "VASP's_error_in_b_in_HSE06_percent": 1}}, "²⁹Si": {"I": "1/2", "γ/2π_MHz/T": -8.465, "natural_abundance_percent": 4.6832, "tests_on_radicals": {"with s-like spin": {"all_electron_a_in_HSE06_MHz": -416, "VASP's_error_percent": {"HSE06": 1, "r²SCAN": -5, "PBEsol": 2}}, "with pure p spin": {"all_electron_a_in_HSE06_MHz": -145, "VASP's_error_percent": {"HSE06": 3, "r²SCAN": -15, "PBEsol": 8}}, "VASP's_error_in_b_in_HSE06_percent": -1}}}, "about_the_shells": "No symmetry was imposed on the runs. The approximate point group has those of the crystal's operations that keep the nearby atoms within 0.07 Å (0.2 Å in a flexible network, if its bonds match), and the main spins and their couplings within 15%, in HSE06 or on a mesh if one was run. Spins and tensors are averaged over it, since the supercell and its k-point often have less symmetry than the defect. Where they split like nuclei by more than that, the group found is too low. A shell is the nuclei of one element that lie about as far from the defect's middle and whose principal values match within about 5% of the largest, by symmetry or by chance. Its values are their mean, and its place, neighbours and axis are those of one of them. Only the defect's own atoms, those with the most spin and the most strongly coupled are given, and none that lies nearly as close to the defect's image in the next cell. The values are for one frozen structure, whose spin can be gathered on fewer atoms than ESR finds. A real centre that hops or tunnels between like distortions shows their average, and one on another of the host's sites may differ.", "approximate_point_group": "Cs", "shells": [{"nucleus": "¹¹⁹Sn", "count": 1, "role": "the defect's own", "caution": "Some of these results are doubtful; see the notes after them.", "place_Å": "-0.42 0.42 0.42", "from_the_nearest_atom_with_the_most_spin_Å": 3.02, "neighbours": "3 Si at 2.73 Å and 3 Ge at 2.94 to 3.02 Å", "spin_on_each_atom": {"HSE06": -0.006, "DD-PBE0": 0.006, "r²SCAN": -0.009, "PBEsol": 0.013, "PBEsol on the mesh": 0.013}, "spin_in_its_sphere_in_HSE06": {"s": -0.007, "p": -0.022, "d": 0.019}, "isotropic_a_MHz": {"HSE06": 311, "DD-PBE0": 158, "r²SCAN": 180, "PBEsol": 74.3, "PBEsol on the mesh": 136}, "axial_b_MHz": {"HSE06": -23.1, "DD-PBE0": -9.1, "r²SCAN": -23.3, "PBEsol": -1.02, "PBEsol on the mesh": -0.87}, "principal_values_in_HSE06_MHz": [339, 328, 264], "axis_of_b_in_HSE06": "-0.67 0.67 -0.33", "notes_on_the_results": {"caution": ["Between the one k-point and the mesh, PBEsol differs by over a third in this shell's largest hyperfine coupling, so every method is rough there."]}}, {"nucleus": "⁷³Ge", "count": 2, "role": "the one with the most spin in HSE06", "place_Å": "1.65 1.01 -1.70", "neighbours": "3 Si at 2.39 to 2.45 Å and 1 Sn at 3.02 Å", "spin_on_each_atom": {"HSE06": 0.194, "DD-PBE0": 0.151, "r²SCAN": 0.17, "PBEsol": 0.117, "PBEsol on the mesh": 0.103}, "spin_in_its_sphere_in_HSE06": {"s": 0.026, "p": 0.093}, "isotropic_a_MHz": {"HSE06": -90.3, "DD-PBE0": -70.8, "r²SCAN": -78.9, "PBEsol": -60.0, "PBEsol on the mesh": -45.0}, "axial_b_MHz": {"HSE06": -9.73, "DD-PBE0": -7.52, "r²SCAN": -8.62, "PBEsol": -5.72, "PBEsol on the mesh": -4.93}, "principal_values_in_HSE06_MHz": [-110, -80.9, -80.4], "axis_of_b_in_HSE06": "0.62 0.59 -0.52"}, {"nucleus": "²⁹Si", "count": 2, "place_Å": "-2.24 -0.50 2.25", "from_the_nearest_atom_with_the_most_spin_Å": 4.29, "neighbours": "3 Ge at 2.39 to 2.45 Å and 1 Sn at 2.73 Å", "spin_on_each_atom": {"HSE06": 0.086, "DD-PBE0": 0.07, "r²SCAN": 0.081, "PBEsol": 0.055, "PBEsol on the mesh": 0.048}, "spin_in_its_sphere_in_HSE06": {"s": 0.009, "p": 0.033}, "isotropic_a_MHz": {"HSE06": -75.1, "DD-PBE0": -57.2, "r²SCAN": -75.4, "PBEsol": -45.8, "PBEsol on the mesh": -39.9}, "axial_b_MHz": {"HSE06": -10.4, "DD-PBE0": -8.54, "r²SCAN": -9.64, "PBEsol": -6.65, "PBEsol on the mesh": -5.58}, "principal_values_in_HSE06_MHz": [-95.9, -64.8, -64.5], "axis_of_b_in_HSE06": "0.62 0.58 -0.53"}, {"nucleus": "²⁹Si", "count": 1, "caution": "Some of these results are doubtful; see the notes after them.", "place_Å": "-2.24 2.24 -0.48", "from_the_nearest_atom_with_the_most_spin_Å": 4.25, "neighbours": "3 Ge at 2.39 to 2.45 Å and 1 Sn at 2.73 Å", "spin_on_each_atom": {"HSE06": -0.032, "DD-PBE0": -0.016, "r²SCAN": -0.028, "PBEsol": -0.006, "PBEsol on the mesh": 0.026}, "spin_in_its_sphere_in_HSE06": {"s": -0.005, "p": -0.01}, "isotropic_a_MHz": {"HSE06": 43.4, "DD-PBE0": 24.2, "r²SCAN": 39.5, "PBEsol": 12.5, "PBEsol on the mesh": -18.3}, "axial_b_MHz": {"HSE06": 3.6, "DD-PBE0": 2.13, "r²SCAN": 3.32, "PBEsol": 1.21, "PBEsol on the mesh": -2.9}, "principal_values_in_HSE06_MHz": [50.6, 40.0, 39.7], "axis_of_b_in_HSE06": "-0.59 0.59 -0.55", "notes_on_the_results": {"caution": ["Between the one k-point and the mesh, PBEsol differs by over a third in this shell's largest hyperfine coupling, so every method is rough there."]}}, {"nucleus": "⁷³Ge", "count": 1, "caution": "Some of these results are doubtful; see the notes after them.", "place_Å": "1.63 -1.63 0.98", "from_the_nearest_atom_with_the_most_spin_Å": 3.75, "neighbours": "3 Si at 2.40 to 2.46 Å and 1 Sn at 2.94 Å", "spin_on_each_atom": {"HSE06": -0.033, "DD-PBE0": -0.015, "r²SCAN": -0.03, "PBEsol": -0.003, "PBEsol on the mesh": 0.047}, "spin_in_its_sphere_in_HSE06": {"s": -0.01, "p": -0.014, "d": 0.001}, "isotropic_a_MHz": {"HSE06": 36.2, "DD-PBE0": 20.5, "r²SCAN": 30.5, "PBEsol": 11.1, "PBEsol on the mesh": -21.0}, "axial_b_MHz": {"HSE06": 1.74, "DD-PBE0": 1.04, "r²SCAN": 1.65, "PBEsol": 0.6, "PBEsol on the mesh": -2.08}, "principal_values_in_HSE06_MHz": [39.6, 34.7, 34.1], "axis_of_b_in_HSE06": "-0.61 0.61 -0.51", "notes_on_the_results": {"caution": ["Between the one k-point and the mesh, PBEsol differs by over a third in this shell's largest hyperfine coupling, so every method is rough there."]}}, {"nucleus": "²⁹Si", "count": 2, "place_Å": "-2.36 -3.19 -0.43", "from_the_nearest_atom_with_the_most_spin_Å": 2.41, "neighbours": "4 Ge at 2.39 to 2.41 Å", "spin_on_each_atom": {"HSE06": 0.036, "DD-PBE0": 0.033, "r²SCAN": 0.032, "PBEsol": 0.03, "PBEsol on the mesh": 0.023}, "spin_in_its_sphere_in_HSE06": {"s": 0.001, "p": 0.012, "d": 0.002}, "isotropic_a_MHz": {"HSE06": -7.42, "DD-PBE0": -7.04, "r²SCAN": -9.9, "PBEsol": -7.34, "PBEsol on the mesh": -6.74}, "axial_b_MHz": {"HSE06": -4.56, "DD-PBE0": -4.22, "r²SCAN": -4.21, "PBEsol": -3.83, "PBEsol on the mesh": -2.54}, "principal_values_in_HSE06_MHz": [-16.5, -3.32, -2.39], "axis_of_b_in_HSE06": "0.64 0.66 -0.40"}, {"nucleus": "²⁹Si", "count": 2, "place_Å": "-2.36 -3.21 5.14", "from_the_nearest_atom_with_the_most_spin_Å": 7.14, "neighbours": "4 Ge at 2.39 to 2.40 Å", "spin_on_each_atom": {"HSE06": 0.012, "DD-PBE0": 0.012, "r²SCAN": 0.013, "PBEsol": 0.012, "PBEsol on the mesh": 0.009}, "spin_in_its_sphere_in_HSE06": {"s": 0.001, "p": 0.005}, "isotropic_a_MHz": {"HSE06": -4.94, "DD-PBE0": -3.78, "r²SCAN": -6.42, "PBEsol": -3.23, "PBEsol on the mesh": -3.93}, "axial_b_MHz": {"HSE06": -1.75, "DD-PBE0": -1.8, "r²SCAN": -1.9, "PBEsol": -1.8, "PBEsol on the mesh": -1.25}, "principal_values_in_HSE06_MHz": [-8.43, -3.28, -3.1], "axis_of_b_in_HSE06": "0.62 0.59 -0.53"}, {"nucleus": "²⁹Si", "count": 1, "place_Å": "3.08 -3.08 -0.36", "from_the_nearest_atom_with_the_most_spin_Å": 4.54, "neighbours": "4 Ge at 2.40 to 2.46 Å", "spin_on_each_atom": {"HSE06": -0.009, "DD-PBE0": -0.005, "r²SCAN": -0.008, "PBEsol": -0.002, "PBEsol on the mesh": 0.004}, "spin_in_its_sphere_in_HSE06": {"s": -0.001, "p": -0.002}, "isotropic_a_MHz": {"HSE06": 5.75, "DD-PBE0": 3.22, "r²SCAN": 5.44, "PBEsol": 1.57, "PBEsol on the mesh": 0.16}, "axial_b_MHz": {"HSE06": 1.03, "DD-PBE0": 0.68, "r²SCAN": 1.0, "PBEsol": 0.48, "PBEsol on the mesh": 0.33}, "principal_values_in_HSE06_MHz": [7.81, 4.75, 4.7], "axis_of_b_in_HSE06": "-0.56 0.56 0.60"}], "agreement_between_methods": {"about": "Each is against HSE06. The overlap is 1 − Σ|s − s′|/Σ(|s| + |s′|) over all atoms, and is 1 where their spins are the same. The counts and the mean are over the shells above that have a principal value of 5 MHz or more in HSE06, and the mean is of the changes' sizes, in the principal value whose axis lies nearest to that of HSE06's largest.", "DD-PBE0": {"overlap_of_the_atoms'_spins": 0.88, "shells_with_the_same_sign_of_a": "8 of 8", "same_strongest_shell": true, "mean_change_in_the_largest_principal_value_percent": 30}, "r²SCAN": {"overlap_of_the_atoms'_spins": 0.93, "shells_with_the_same_sign_of_a": "8 of 8", "same_strongest_shell": true, "mean_change_in_the_largest_principal_value_percent": 14}, "PBEsol": {"overlap_of_the_atoms'_spins": 0.77, "shells_with_the_same_sign_of_a": "8 of 8", "same_strongest_shell": true, "mean_change_in_the_largest_principal_value_percent": 48}}, "host_crystal": {"space_group": "F-43m", "primitive_cell_Å": ["2.7734 -2.7734 0.0000", "-2.7734 0.0000 -2.7734", "2.7734 2.7734 0.0000"], "supercell_matrix": [[3, 6, 3], [3, 0, 3], [3, 0, -3]], "nearest_image_Å": 16.6}, "run_times": ["a rough start in PBEsol or PBEsol+U, an HSE06 relaxation, and the couplings in HSE06 and then in the three other methods, and in PBEsol on a mesh, in VASP (215 atoms): 10,642 s on 32 vCPUs (AMD EPYC)."]}